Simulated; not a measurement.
{"defect": "a vacancy of O", "passivant": "F", "place": "0.1 Å into the amorphous SiO₂ from interface 2, the first interface of SiO₂ with Hf₀.₅Zr₀.₅O₂", "stack": "Hf₀.₅Zr₀.₅O₂/SiO₂ on Si(001)", "series": ["the passivants of one O vacancy (at O259, a vacancy of O) in a stack of Hf₀.₅Zr₀.₅O₂/SiO₂ on Si(001), by the passivant"], "model": "The clean cell has 289 atoms and is 10.9 × 10.9 Å in the plane. It repeats 16 Å of Si, 6 Å of amorphous SiO₂, 10 Å of amorphous Hf₀.₅Zr₀.₅O₂ and 6 Å of amorphous SiO₂, with no vacuum. The cell is a periodic stack of 16 Å of Si(001), at its own r²SCAN lattice in the plane, and 10 Å of amorphous Hf₀.₅Zr₀.₅O₂, of about 7.5 g/cm³, with 6 Å of amorphous SiO₂ between them on each side. The channel's two faces have 24 Si–O and 4 Si–H bonds, and 2 Si–Si between their own atoms. The film has just enough oxygen to close every shell. The learned potentials NEP89 and PET-MAD melted the film and cooled it over about 160 ps, with restraints that kept the faces' chosen bonds, the layers and a small dipole, and kept it from crystallising. It was chosen from several such quenches for a clean gap and a weak field in the channel, in r²SCAN, as HfO₂/SiO₂ on Si(001), whose elements were then changed. r²SCAN made and undid 12 defects in it, to let it settle, and relaxed its atoms and its period. A real interface has many local structures, and this is only one model.", "method": "Plane-wave PAW DFT in our DFT code, with waves that fade out about a cutoff of 510 eV and end at 561, the one k-point (¼, ¼, ¼) and 0.01 eV of Gaussian smearing. The meta-GGA r²SCAN and the screened hybrid HSE06 each relaxed all the atoms, at a fixed lattice. The learned potential PET-MAD, which knows no charge, relaxed 42 starts of the bare defect and 88 with the passivant, and proposed their forms. Rough neutral single points, and then the relaxed states' orbitals, suggested which charges could be stable with the Fermi level between about -1.6 and 2.7 eV on HSE06's scale below. No charge past ±4 was tried, nor past ±2 in a cell that differs from the clean one only by an O atom or an added H. r²SCAN relaxed the likeliest forms, and any that were built by rule, with the charge +2, +1 or 0 when bare and +1 or 0 with the passivant. In each charge that the bare defect or the passivated one held, it also relaxed any new form among the lowest two that another learned potential found from those forms and 32 or more distortions. For the bare and the passivated defect that search had two rounds, whose starts and forms are counted together, repeats included. The second had more and other distortions, and handed up to twice as many forms to r²SCAN. HSE06 relaxed the lowest of them, and further starts. Each charge's lowest state was then solved again with a free spin and a search for lower electronic states. A charge counts only if it stays at the defect, and its periodic images are removed by this study's own solution of Komsa and Pasquarello's model for layered dielectrics. The single points are only of the charges that HSE06 holds. So small a cell can't show a shallow level. A layer's band edges are calculated apart, in the same functional on a k-mesh, and lined up by the potential at its inner atoms. They are the bulk material's, and lack a thin layer's confinement, though a monolayer's are those of the lone sheet. A crystal's have r²SCAN's shift from spin–orbit coupling, which nothing else has, and a glass's lie in the tails of its bands. No energy has vibrations or temperature.", "known_errors": "Against 10 measured activation energies of H₂'s reaction with dangling bonds and of the H's loss, with zero-point terms, HSE06 was 0.35 eV off on average (16% of their size). That missed our marks, but beat predicting no change between like cases. The others' mean misses were: HISS 0.36 eV (17%), r²SCAN 0.39 eV (18%). At the Si and Ge of a channel, its barriers counted from H₂ in the gas were on average 0.33 eV too low (21%), and its energies to free an H atom 0.48 eV too high (18%). Some of the measured barriers count from H₂ dissolved in the oxide, which could move that first error by 0.1 eV (6%) either way. Those are all in Si, SiGe, SiC or SiO₂, and no other material's, passivant's or step's energy was checked. r²SCAN's anharmonic X–H stretches were on average 2.6% from 12 measured ones, some of them on free surfaces. That failed our check, as it did no better between like cases than predicting no change. Against 10 measured levels of dangling bonds at Si and SiC under SiO₂, HSE06 was 0.58 eV off on average (28% of the gap). That failed our check, as it did no better between like cases than predicting no change. On Si its +1/0 levels were on average 0.31 eV too low (28%), and its 0/−1 levels 0.13 eV too high (12%). On SiC those of a C adatom over a second-layer C, which may not be the measured centre, were 2.01 eV too high (62%). Against 46 measured levels of main-group defects in bulk crystals, placed in the middle of such stacks' channels, HSE06 gave a value for 43, and was 0.13 eV off on average (7% of the gap). That missed our marks, but beat predicting no change between like cases. Against 24 measured levels of transition metals placed likewise, HSE06 was 0.18 eV off on average (13% of the gap). That passed our check. Against 9 measured levels in insulators, which are less surely assigned, HSE06 gave a value for 7, and was 0.54 eV off on average (8% of the insulator's calculated gap), mostly too low. That missed our marks, but beat predicting no change between like cases. Against 36 measured valence offsets at insulators, HSE06 was 0.73 eV off on average (36% of their size), mostly too low. That missed our marks, but beat predicting no change between like cases. HSE06's isotropic hyperfine couplings were a median of 22% from 9 measured ones. That missed our marks, but beat predicting no change between like cases. This stack's HSE06 barrier for holes from Si into amorphous SiO₂, as a mean over its interfaces, is 0.60 eV (13%) under the median of 4 laboratories' measurements. This stack's HSE06 barrier for electrons from the valence edge of Si into amorphous SiO₂, as a mean over its interfaces, is 0.63 eV (15%) under the median of 2 laboratories' measurements. A 4×4 k-mesh moved r²SCAN's formation energies of seven defects by up to 0.03 eV (about 1%) in a stack on Si that is 12 Å wide, and a Si vacancy's by 0.18 eV (about 5%) in one of 11 Å. The search for forms had one round unless the method says two, and it can miss a lower one, above all in a glass. After one round, a harder search put some charge over 0.1 eV lower in r²SCAN in 18 of 70 random defects, by 0.55 eV on average (19% of those formation energies) and up to 1.3. After two, a third round did so in 8 of 50 others, by 0.47 eV on average (23% of those formation energies) and up to 1.0. A state with fewer than two unpaired electrons had our DFT code's light search for lower electronic states, and its standard one lowered none of 180 such states. In 139 defects, VASP's r²SCAN levels on the same structures differed by 0.02 eV on average (0.8% of the first layer's HSE06 gap). In 73 cases drawn at random, a wider search from another seed found a passivated form over 0.1 eV lower in r²SCAN for 21, by up to 3.44 eV (74% of its binding energy). In 69 cases, VASP's r²SCAN binding energy on the same structures differed by 0.03 eV on average (0.5%).", "notes": ["The lone interstitial: In HSE06's charge −1 it brings the new bonds Hf140–F290 and Hf239–O286. In HSE06's charge +1 and 0 the defect's rebonding has left Si88 short of a bond, about 5 Å away and 1.9 Å into the Si from interface 1, the upper (001) face of Si under SiO₂. In charge 0 an unpaired electron is centred there. A carrier on such an atom counts as staying at the defect, but the place given and the model of the images don't follow it there. ", "Bare: The defect may have further levels in its own layer's wider gap, since a charge whose orbital lies in the bands of Si can't be kept on it here.", "With the passivant: Other charges were tried only in r²SCAN, which gave none that HSE06 took up. This cell can't show a shallow level.", "With the passivant: The defect may have further levels in its own layer's wider gap, since a charge whose orbital lies in the bands of Si can't be kept on it here."], "conventions": "Edges, levels and orbitals count from each functional's own valence edge of Si, where that layer comes nearest to the bare defect, though a lone interstitial inside that layer counts from the edge at its own place. A built-in field makes that edge vary with depth, which moves any energy that changes the charge. A binding energy is what it takes to remove the passivant, and a reaction energy is negative where passivation gives energy off. An energy at an edge or at mid-gap has the Fermi level there in Si, and each defect in its lowest held charge. Atoms keep their numbers in the clean stack, added ones follow those, and z runs across the layers. Each near atom is at its periodic image nearest the defect, so a bond may cross the cell's edge. An IAO charge is an atom's charge in our DFT code's intrinsic atomic orbitals.", "band_edges_eV": {"HSE06": {"Si": {"valence": 0.0, "conduction": 1.13}, "amorphous SiO₂": {"valence": -3.48, "conduction": 3.99}, "amorphous Hf₀.₅Zr₀.₅O₂": {"valence": -3.1, "conduction": 2.2}}, "HISS": {"Si": {"valence": 0.0, "conduction": 1.41}, "amorphous SiO₂": {"valence": -4.0, "conduction": 4.54}, "amorphous Hf₀.₅Zr₀.₅O₂": {"valence": -3.53, "conduction": 2.57}}, "TASK": {"Si": {"valence": 0.0, "conduction": 1.0}, "amorphous SiO₂": {"valence": -3.23, "conduction": 5.26}, "amorphous Hf₀.₅Zr₀.₅O₂": {"valence": -2.84, "conduction": 2.16}}, "r²SCAN": {"Si": {"valence": 0.0, "conduction": 0.76}, "amorphous SiO₂": {"valence": -2.89, "conduction": 3.48}, "amorphous Hf₀.₅Zr₀.₅O₂": {"valence": -2.63, "conduction": 1.59}}, "G₀W₀ from HSE06, in the bulk crystal, on HSE06's scale, with no like correction to the defect's levels": {"known_error": "G₀W₀'s edges aren't shown to be better than the hybrids'. It has no vertex terms or vibrations, its gap of Si is 1.41 eV, or 26% over the 1.12 measured at room temperature, and a start from r²SCAN made seven crystals' gaps 6 to 15% narrower.", "Si": {"valence": -0.55, "conduction": 0.86}}}, "binding_energy_eV": {"against a free F atom": {"with both in charge +1": {"HSE06": 6.91, "HISS": 7.11, "r²SCAN": 7.13}, "at the valence edge": {"HSE06": 5.92, "HISS": 6.05, "r²SCAN": 6.47}, "at mid-gap": {"HSE06": 6.48, "HISS": 6.75, "r²SCAN": 6.85}, "at the conduction edge": {"HSE06": 6.8, "HISS": 7.02, "r²SCAN": 7.12}}, "against interstitial F, as found at one place 1.5 Å into the amorphous SiO₂": {"at the valence edge, where HSE06 gives that the charge −1": {"HSE06": 0.94, "r²SCAN": 0.99}, "at mid-gap, where HSE06 gives that the charge −1": {"HSE06": 0.94, "r²SCAN": 0.99}, "at the conduction edge, where HSE06 gives that the charge −1": {"HSE06": 0.69, "r²SCAN": 0.88}}}, "reaction_energy_at_mid-gap_eV": {"exchanging atoms with F₂ molecules": {"HSE06": -5.71, "HISS": -6.1, "r²SCAN": -5.99}, "from HF, giving off 1/2 H₂": {"HSE06": -2.8, "HISS": -3.06, "r²SCAN": -3.17}}, "effect on the gap of Si": {"bare, it has a deep level in the gap; with the passivant, it has the charge +1 across the gap, as a fixed charge or an ionised donor": ["HSE06", "HISS", "r²SCAN"]}, "lowest_held_charges_as_the_Fermi_level_rises_through_that_gap": {"bare": {"HSE06": ["+2", "+1", "0"], "HISS": ["+2", "+1", "0"], "TASK": ["+2", "+1"], "r²SCAN": ["+2", "+1", "0"]}, "passivated": {"HSE06": ["+1"], "HISS": ["+1"], "r²SCAN": ["+1"]}}, "charge_transition_levels_eV": {"bare": {"+2/+1": {"HSE06": 0.99, "HISS": 1.06, "TASK": 0.87, "r²SCAN": 0.67}, "+1/0": {"HSE06": 1.02, "HISS": 1.31, "TASK": 1.06, "r²SCAN": 0.74}}, "passivated": "No deep level was found."}, "agreement_of_the_functionals": {"spread_of_the_binding_energy_at_mid-gap": "0.37 eV, or 6% of HSE06's binding energy", "all_give_the_reaction_with_the_elements_one_sign": true, "all_give_one_effect_on_the_gap": true}, "bare_at_mid-gap_in_HSE06": [{"charge": "+2", "net_spin_moment_mu_B": 0, "atoms": [{"atom": "Si189", "bonds_angstrom": {"O156": 1.577, "O121": 1.587, "O262": 1.593, "O163": 1.73}, "bond_angles_degrees": [95.6, 103.8, 111.2, 111.6, 113.2, 120.1], "iao_charge": 1.8, "iao_charge_in_the_clean_stack": 1.79}, {"atom": "Zr260", "bonds_angstrom": {"O221": 1.884, "O183": 2.022, "O190": 2.03, "O249": 2.075, "O158": 2.256}, "iao_charge": 1.69, "iao_charge_in_the_clean_stack": 1.68}, {"atom": "Hf253", "bonds_angstrom": {"O197": 1.983, "O121": 2.0, "O231": 2.065, "O195": 2.073, "O179": 2.092, "O244": 2.768}, "iao_charge": 1.56, "iao_charge_in_the_clean_stack": 1.56}, {"atom": "O121", "bonds_angstrom": {"Si189": 1.587, "Hf253": 2.0}, "bond_angles_degrees": [156.7], "iao_charge": -0.86, "iao_charge_in_the_clean_stack": -0.86}, {"atom": "Zr216", "bonds_angstrom": {"O256": 1.933, "O284": 1.972, "O264": 1.995, "O163": 2.177, "O197": 2.185}, "iao_charge": 1.66, "iao_charge_in_the_clean_stack": 1.68}, {"atom": "Zr136", "bonds_angstrom": {"O226": 1.953, "O124": 2.012, "O167": 2.031, "O288": 2.073, "O238": 2.138}, "iao_charge": 1.61, "iao_charge_in_the_clean_stack": 1.62}, {"atom": "O165", "bonds_angstrom": {"Zr148": 2.046, "Zr168": 2.154, "Zr274": 2.371}, "bond_angles_degrees": [104.1, 109.5, 113.9], "iao_charge": -0.82, "iao_charge_in_the_clean_stack": -0.82}], "distances_across_the_defect_angstrom": {"Si189–Hf253": 3.51, "Zr260–Hf253": 4.17, "Si189–Zr260": 4.87}, "new_bonds_angstrom": {"O163–Si189": 1.73, "O165–Zr274": 2.37, "O244–Hf253": 2.77}, "broken_bonds_angstrom": {"O121–Zr216": 3.39, "Zr136–O165": 2.88}, "largest_move_of_a_host_atom_angstrom": {"within 5 Å": 1.24, "beyond": 0.55}, "localised_orbitals": [{"eV": 1.96, "spin": "both", "filling": 0.0, "share_on_the_near_atoms": 0.35, "largest_shares": {"Zr260": 0.21, "Zr174": 0.09, "Zr230": 0.05}}], "included_correction_for_periodic_images_eV": -0.42}], "passivated_in_HSE06": [{"charge": "+1", "net_spin_moment_mu_B": 0, "atoms": [{"atom": "F290", "bonds_angstrom": {"Zr260": 2.038, "Hf253": 2.153}, "bond_angles_degrees": [132.8], "iao_charge": -0.48}], "new_bonds_angstrom": {"O163–Si189": 1.68, "Hf253–F290": 2.15, "Zr260–F290": 2.04}, "largest_move_of_a_host_atom_angstrom": {"within 5 Å": 1.23, "beyond": 0.31}, "included_correction_for_periodic_images_eV": -0.07, "near_atoms_angstrom": {"F290": [0.0, 0.0, 0.0], "Zr260": [-0.34, 1.98, -0.36], "Hf253": [0.26, -1.13, 1.81], "O121": [0.39, -2.52, 0.23], "O195": [-1.75, -0.66, 1.83], "O183": [1.21, 2.25, 0.98], "O231": [2.26, -0.89, 1.42], "O221": [0.6, 2.06, -2.01], "O158": [-1.25, 2.28, 1.74], "Si189": [0.18, -2.9, -1.32], "O179": [0.87, 0.42, 3.07], "O190": [-2.29, 2.05, -1.01], "O156": [1.27, -2.19, -2.23], "O164": [-2.93, -1.63, -0.51], "Hf285": [2.58, 1.15, 1.99], "O132": [3.65, 0.49, 0.03], "O262": [-1.23, -2.84, -2.04]}}], "higher_forms_with_the_passivant": {"charge +1": {"r²SCAN": [{"eV_higher": 0.82, "net_spin_moment_mu_B": 0, "new_bonds_angstrom": {"Si189–F290": 1.68, "O244–Hf253": 2.45, "Zr260–F290": 2.24, "O261–Hf268": 2.44}}]}}, "charges_tried_and_not_held_with_the_passivant": {"r²SCAN": {"0": "the charge or a change of bonds went elsewhere in the stack"}}, "run_times": ["r²SCAN relaxation in our DFT code, 14 runs (288 to 289 atoms): 153 to 1,169 s each on 16 vCPUs (AMD EPYC, AMD EPYC 9755, Intel Xeon, Intel Xeon 6975P-C).", "search of the defect's forms with the learned potential PET-MAD, 6 runs (288 to 290 atoms): 461 to 672 s each on 16 vCPUs (AMD EPYC, Intel Xeon).", "r²SCAN single point with a search for lower states in our DFT code, 4 runs (288 to 289 atoms): 189 to 635 s each on 32 vCPUs (AMD EPYC, AMD EPYC 9755, Intel Xeon).", "r²SCAN rough single points on the proposed forms in our DFT code, 10 runs (288 to 290 atoms): 170 to 352 s each on 16 vCPUs (AMD EPYC 9755, Intel Xeon, Intel Xeon 6975P-C).", "relaxations with a learned potential, and not DFT, 10 runs (288 to 290 atoms): 4 to 19 s each on one shared H100.", "HSE06 relaxation in our DFT code, 5 runs (288 to 289 atoms): 459 to 1,288 s each on 32 vCPUs (AMD EPYC, Intel Xeon).", "HSE06 single point with a search for lower states in our DFT code, 4 runs (288 to 289 atoms): 1,316 to 3,782 s each on 32 vCPUs (AMD EPYC, Intel Xeon).", "HISS single point with a search for lower states in our DFT code, 4 runs (288 to 289 atoms): 77 to 108 s each on one H100.", "HISS single point with a search for lower states in our DFT code (289 atoms): 1,552 s on 32 vCPUs (AMD EPYC).", "TASK single point with a search for lower states in our DFT code, 3 runs (288 atoms): 19 to 32 s each on one H100.", "TASK single point with a search for lower states in our DFT code (289 atoms): 173 s on 32 vCPUs (AMD EPYC).", "r²SCAN relaxation in our DFT code, 19 runs (289 to 290 atoms): 16 to 38 s each on one H100.", "r²SCAN single point with a search for lower states in our DFT code, 4 runs (289 to 290 atoms): 19 to 48 s each on one H100.", "HSE06 relaxation in our DFT code, 4 runs (289 to 290 atoms): 25 to 40 s each on one H100.", "HSE06 single point with a search for lower states in our DFT code, 4 runs (289 to 290 atoms): 61 to 75 s each on one H100."]}